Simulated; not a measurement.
{"series": "Scattering at the faces of Rh (fcc), with a thin quenched layer of Rh2O3", "what_changes": "the face", "about": "These values are gathered from the members' own records, and the series may have further members that aren't given here. A pair of members is compared in the methods that have both. The methods disagree on it if two put it in opposite orders, each by more than any stated margin, and it's otherwise too close to tell if one is within that margin. Signs are counted likewise. A percentage is null where the mean size is within the margin. Agreement between methods doesn't show that they're right.", "quantities": [{"quantity": "drift_lost", "methods_and_checks": ["Plane-wave PAW DFT in the DFT code gave the probabilities with which the face reflects each Bloch state at the Fermi level of a half-infinite crystal into each other one. Boltzmann's equation then gave what that costs a current along the face, with the crystal's own band velocities and one mean free path for all states. Nothing is fitted. Structures were relaxed in r²SCAN (with rVV10 under a sheet), in cells about 1 nm wide, but for steps and ordered layers. A learned potential first relaxed any defects and roughness, and annealed or melted any cover that was laid at random, which may have ordered. All methods share those structures. Faces and their endings were chosen by their geometry, and not by their energies. drift_lost is 0 for a face that keeps every electron's velocity along it, and 1 for a diffuse one, and it passes 1 where electrons are turned back. One minus it is the specularity that gives a thick film the same resistivity under Fuchs' boundary condition on this crystal's own Fermi surface. That isn't the one that the free-electron formula would fit, nor the share that keeps its wavevector. The added resistivity times the thickness is for one such face on a film that is much thicker than the mean free path, and doesn't depend on that path. Both are means over the current's directions in the face, unless one is named. A point defect's cross-section is the rise in drift_lost over the flat bare face's, times the area for each defect. The atoms are frozen. Left out are roughness on scales beyond the cell, any conduction by surface states or by a covering layer itself, collisions while an electron lingers at the face, and a thin film's own quantised bands. This method missed its lab check. The main method differed from 14 measured rises in resistivity of thin single-crystal films, of 6 elemental metals, by a factor of 1.8 on average (all too low), with a guessed roughness or cover and the other face diffuse. In the one magnet it was over fourfold too low. It differed from 12 measured effects of covering or roughening a face by a factor of 2.0 on average, and on differences between one metal's covers did hardly better than predicting none. Nearly all of those measurements are from one laboratory. No compound has a firm check. Earlier calculations of scattering at faces missed too. For adsorbates in eight small cells, a cutoff of 570 eV, a thicker slab and a denser self-consistent mesh each moved drift_lost by at most 1.5%, four times the summed k-points by at most 3% (but one bare face's by 7%), and a deeper and finer relaxation by at most 6%. Cells 1.5 times as wide moved it by at most 3% for four rough faces and by +13% for an oxidised one, and raised four lone adsorbates' cross-sections by 0 to 23%. A smearing of 0.2 eV can itself change a face's reflections. Quantum wave packets, in tight-binding models fitted to DFT, were run on wide unrelaxed films 4 to 10 nm thick, with a lifetime of 15 fs. Their rise over the bulk's resistivity was the following multiple of this model's for the same finite film: 1.07 to 1.4 for rough Cu(111) and Cu(100), 1.4 to 1.6 for rough Rh(111), 1.6 to 2.4 for rough Mo(100), 0.8 to 0.9 for flat Cu(111), 1.2 to 1.3 for flat Rh(111), and 1.6 to 1.9 for flat Mo(100). On flat Cu(100) they gave a rise of 2 to 4%, where this model gives under 0.5%."], "members": [{"member": "Rh(111)", "r²SCAN": 0.865, "PBEsol": 0.873, "LAK": 0.877}, {"member": "Rh(100)", "r²SCAN": 0.871, "PBEsol": 0.867, "LAK": 0.879}, {"member": "Rh(110)", "note": "Its two samples' drift_lost differs by 0.05.", "r²SCAN": 0.901, "PBEsol": 0.885, "LAK": 0.917}], "agreement": {"margin": 0.02, "all methods": {"on_each_member's_sign": {"agree": 3, "disagree": 0}, "on_each_pair's_order": {"agree": 0, "disagree": 0, "too_close_to_tell": 3}}, "PBEsol against r²SCAN": {"on_each_member's_sign": {"agree": 3, "disagree": 0}, "on_each_pair's_order": {"agree": 0, "disagree": 0, "too_close_to_tell": 3}, "mean_difference": -0.004, "mean_absolute_difference_as_percent_of_the_mean_size": 1.1, "mean_absolute_difference_in_changes_between_members_as_percent_of_their_mean_size": 66.7}, "LAK against r²SCAN": {"on_each_member's_sign": {"agree": 3, "disagree": 0}, "on_each_pair's_order": {"agree": 2, "disagree": 0, "too_close_to_tell": 1}, "mean_difference": 0.012, "mean_absolute_difference_as_percent_of_the_mean_size": 1.4, "mean_absolute_difference_in_changes_between_members_as_percent_of_their_mean_size": 22.2}}}, {"quantity": "one face's added resistivity times the film's thickness, in µΩ cm nm", "methods_and_checks": ["Plane-wave PAW DFT in the DFT code gave the probabilities with which the face reflects each Bloch state at the Fermi level of a half-infinite crystal into each other one. Boltzmann's equation then gave what that costs a current along the face, with the crystal's own band velocities and one mean free path for all states. Nothing is fitted. Structures were relaxed in r²SCAN (with rVV10 under a sheet), in cells about 1 nm wide, but for steps and ordered layers. A learned potential first relaxed any defects and roughness, and annealed or melted any cover that was laid at random, which may have ordered. All methods share those structures. Faces and their endings were chosen by their geometry, and not by their energies. drift_lost is 0 for a face that keeps every electron's velocity along it, and 1 for a diffuse one, and it passes 1 where electrons are turned back. One minus it is the specularity that gives a thick film the same resistivity under Fuchs' boundary condition on this crystal's own Fermi surface. That isn't the one that the free-electron formula would fit, nor the share that keeps its wavevector. The added resistivity times the thickness is for one such face on a film that is much thicker than the mean free path, and doesn't depend on that path. Both are means over the current's directions in the face, unless one is named. A point defect's cross-section is the rise in drift_lost over the flat bare face's, times the area for each defect. The atoms are frozen. Left out are roughness on scales beyond the cell, any conduction by surface states or by a covering layer itself, collisions while an electron lingers at the face, and a thin film's own quantised bands. This method missed its lab check. The main method differed from 14 measured rises in resistivity of thin single-crystal films, of 6 elemental metals, by a factor of 1.8 on average (all too low), with a guessed roughness or cover and the other face diffuse. In the one magnet it was over fourfold too low. It differed from 12 measured effects of covering or roughening a face by a factor of 2.0 on average, and on differences between one metal's covers did hardly better than predicting none. Nearly all of those measurements are from one laboratory. No compound has a firm check. Earlier calculations of scattering at faces missed too. For adsorbates in eight small cells, a cutoff of 570 eV, a thicker slab and a denser self-consistent mesh each moved drift_lost by at most 1.5%, four times the summed k-points by at most 3% (but one bare face's by 7%), and a deeper and finer relaxation by at most 6%. Cells 1.5 times as wide moved it by at most 3% for four rough faces and by +13% for an oxidised one, and raised four lone adsorbates' cross-sections by 0 to 23%. A smearing of 0.2 eV can itself change a face's reflections. Quantum wave packets, in tight-binding models fitted to DFT, were run on wide unrelaxed films 4 to 10 nm thick, with a lifetime of 15 fs. Their rise over the bulk's resistivity was the following multiple of this model's for the same finite film: 1.07 to 1.4 for rough Cu(111) and Cu(100), 1.4 to 1.6 for rough Rh(111), 1.6 to 2.4 for rough Mo(100), 0.8 to 0.9 for flat Cu(111), 1.2 to 1.3 for flat Rh(111), and 1.6 to 1.9 for flat Mo(100). On flat Cu(100) they gave a rise of 2 to 4%, where this model gives under 0.5%."], "members": [{"member": "Rh(111)", "r²SCAN": 4.49, "PBEsol": 4.56, "LAK": 4.54}, {"member": "Rh(100)", "r²SCAN": 5.8, "PBEsol": 5.81, "LAK": 5.8}, {"member": "Rh(110)", "note": "Its two samples' drift_lost differs by 0.05.", "r²SCAN": 5.38, "PBEsol": 5.31, "LAK": 5.45}], "agreement": {"margin": 0.3, "all methods": {"on_each_member's_sign": {"agree": 3, "disagree": 0}, "on_each_pair's_order": {"agree": 3, "disagree": 0}}, "PBEsol against r²SCAN": {"on_each_member's_sign": {"agree": 3, "disagree": 0}, "on_each_pair's_order": {"agree": 3, "disagree": 0}, "mean_difference": 0.00333, "mean_absolute_difference_as_percent_of_the_mean_size": 1.0, "mean_absolute_difference_in_changes_between_members_as_percent_of_their_mean_size": 10.7}, "LAK against r²SCAN": {"on_each_member's_sign": {"agree": 3, "disagree": 0}, "on_each_pair's_order": {"agree": 3, "disagree": 0}, "mean_difference": 0.04, "mean_absolute_difference_as_percent_of_the_mean_size": 0.8, "mean_absolute_difference_in_changes_between_members_as_percent_of_their_mean_size": 5.3}}}]}